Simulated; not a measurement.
{"formula": "NiRhTeO6", "space_group": "P4_2nm", "property": "magnetic ground state among collinear orders", "method": {"name": "r²SCAN+U (U = 2.4 eV on Ni)", "program": "dft", "known_error": "On oxides and halides with a U in our tests, it told rightly whether a magnet has a net moment or is an antiferromagnet in 158 of 184, missed measured ordered moments by 0.3 μB on average, and gave an order to 10 of 11 that really have none. Its competing phases and elements may have used one too. Put on one zero, their energies agreed within 0.13 meV per atom in nine of ten, but about one magnetic run in fifty ended in another state."}, "notes": ["The moments are spins alone, and a site's is that within a sphere whose radius is about 0.4 of its atom's shortest bond. That holds only a third to three quarters of a 4d or 5d ion's spin.", "A label such as O1 counts that element's sites, in the structure's order.", "The values with spin–orbit coupling rest on a further run, with no atom moved and the spins started along c. All the others leave it out.", "The magnetic orders were compared without spin–orbit coupling, which is strong on Rh, and can change which is lowest."], "caution": "Some of these results are doubtful; see the notes after them.", "values": {"magnetic_order": "ferromagnetic", "kind_of_order_is_decided_in_this_method": false, "net_moment_μB_per_formula_unit": 3.0, "magnetisation_T": 0.36, "site_moments_μB": {"Ni": 1.71, "Rh": 0.52, "O1": 0.07, "O2": 0.13, "O3": 0.08}, "with_spin_orbit": {"sizes_of_spin_moments_μB": {"Ni": 1.71, "Rh": 0.51}, "net_spin_moment_μB_per_formula_unit": 2.99}, "without_it_on_the_same_k_points": {"sizes_of_spin_moments_μB": {"Ni": 1.71, "Rh": 0.52}, "net_spin_moment_μB_per_formula_unit": 3.0}, "list_of_orders": [{"order": "parallel spins", "energy_meV_per_magnetic_atom": 0}, {"order": "spins opposed in none of the Ni–Rh pairs at 3.07 Å, half at 3.58 Å and all of the Ni–Ni pairs at 4.57 Å", "energy_meV_per_magnetic_atom": 1.0}, {"order": "spins opposed in half of the Ni–Rh pairs at 3.07 Å, none at 3.58 Å and none of the Ni–Ni pairs at 4.57 Å", "energy_meV_per_magnetic_atom": 1.2}, {"order": "spins opposed in all of the Ni–Rh pairs at 3.07 Å, none at 3.58 Å and none of the Ni–Ni pairs at 4.57 Å", "energy_meV_per_magnetic_atom": 2.1}, {"order": "Ni opposed to Rh (spins opposed in all of the Ni–Rh pairs at 3.07 Å, all at 3.58 Å and none of the Ni–Ni pairs at 4.57 Å)", "energy_meV_per_magnetic_atom": 22}]}, "structure": {"cell": {"a": 4.571, "c": 9.202}, "sites": [["Ni", "2a", 0, 0, 0], ["Rh", "2a", 0, 0, 0.3333], ["Te", "2a", 0, 0, 0.667], ["O", "4c", 0.1907, 0.1907, 0.5031], ["O", "4c", 0.1962, 0.1962, 0.8298], ["O", "4c", 0.2003, 0.2003, 0.1677]], "relaxed_in": "r²SCAN+U (U = 2.4 eV on Ni)", "starting_structure": "a calculated one from the Alexandria database"}, "ground_state": {"method": "r²SCAN+U", "program": "dft", "energy_above_hull_meV_per_atom": 20}, "notes_on_the_results": {"notes": ["By their coarse meshes of k-points, the list's energies can be several meV off.", "The magnetic order is undecided, since the lowest states are too close to rank with confidence. One of them has opposed spins and no net moment, and the values are for another.", "This is the lowest state found from 17 collinear starts. The list's distances and energies, per Ni or Rh atom, are from rougher runs with fewer k-points, on the structure relaxed from parallel spins. With the two compared states relaxed and with the full k-points, the best other state of short period lies 2.0 meV per Ni or Rh atom higher. An order that turns over less often, as with two layers up and two down, lies closer to parallel spins, at +0.9 meV per Ni or Rh atom with the full k-points, but isn't counted as the best other state. At least one more order whose period is longer than the shortest in its direction lies closer too, and isn't counted either. The gap depends on the order: in r²SCAN+U and on the same k-points, another state, with opposed spins and no net moment, has a gap that is 0.07 eV wider. The list leaves out further states, from +1.6 up.", "The electrons with a U may settle in several states, and this is the lowest that a search found in this cell.", "The crystal has moments on Rh, which has no U, and in our tests on such compounds so narrow a gap in r²SCAN+U was typically a seventh of HSE06's."]}}